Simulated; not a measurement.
{"subject": "SiGe with P on 3.12% of the Ge sites (7.3×10²⁰ cm⁻³)", "series": ["Dopants on 3.12% of the Ge sites of SiGe (7.3×10²⁰ cm⁻³)", "P on Ge in SiGe"], "host": {"name": "SiGe", "space_group": "F-43m", "conventional_vectors_ang": {"a": [5.547, 0.0, 0.0], "b": [0.0, 5.547, 0.0], "c": [0.0, 0.0, 5.547]}, "about": "Its lattice was relaxed beforehand in our DFT code, with r²SCAN. It's an ordered model of an alloy whose real crystals are usually disordered.", "conduction_edge_at": "0.83 of the way from Γ to X", "valence_edge_at": "Γ"}, "cell": {"about": "One neutral dopant in a periodic cell with the undoped lattice, so the dopants form an ordered array, all of them substitutional, with no pairs, clusters or compensating defects. It doesn't show whether so much can be dissolved, or how much of it would be active in a real sample. In particular, one neutral dopant can't form a negative DX centre by taking another's electron.", "formula": "Ge31Si32P", "nearest_dopants_apart_ang": 11.1, "vectors_ang": [[11.094, 0.0, 0.0], [0.0, 11.094, 0.0], [0.0, 0.0, 11.094]]}, "structure": {"method": "r²SCAN in VASP 6.6.1 (our patched build), on a k-mesh of 3×3×3, through Γ, with our own optimiser. PBEsol first relaxed 6 starts with no symmetry in a cell of 64 atoms: the dopant on its site, with its neighbours moved out or in, with a bond broken in either of two ways, and shaken. r²SCAN then relaxed the lowest few there, each with the symmetry that it nearly had, and the best once more with no symmetry and a bond stretched. A form with less symmetry is taken only if it's lower by about 0.03 eV. In r²SCAN, a dopant whose valence differs from the replaced atom's began with a moment, and unless one is given lost it, or was lower without it. A hybrid's own relaxation, which wasn't run, might trap a carrier that this leaves free.", "site": "Ge site, beside 4 Si", "point_group": "-43m", "keeps_the_site's_symmetry": true, "dopant's_move_ang": 0.0, "bonds_ang": ["Si 2.357", "Si 2.357", "Si 2.357", "Si 2.357"], "the_replaced_atom's_bonds_ang": ["Si 2.402", "Si 2.402", "Si 2.402", "Si 2.402"], "atoms_near_the_dopant_ang": ["P 0.000 0.000 0.000", "Si -1.361 -1.361 1.361", "Si -1.361 1.361 -1.361", "Si 1.361 -1.361 -1.361", "Si 1.361 1.361 1.361", "Ge -0.016 2.763 2.763", "Ge 0.016 2.763 -2.763", "Ge 0.016 -2.763 2.763", "Ge -0.016 -2.763 -2.763", "Ge 2.763 -0.016 2.763", "Ge 2.763 0.016 -2.763", "Ge 2.763 2.763 -0.016", "Ge 2.763 -2.763 0.016", "Ge -2.763 0.016 2.763", "Ge -2.763 -0.016 -2.763", "Ge -2.763 2.763 0.016", "Ge -2.763 -2.763 -0.016"]}, "lattice_strain": {"method": "r²SCAN in VASP 6.6.1 (our patched build): the doped cell's stress, less the undoped cell's and corrected for the plane waves' cutoff and the forces left on its atoms, over the host's stiffness. This is the strain that would free the cell, to first order, averaged over the dopant's orientations. It includes the free carriers' own effect. The bands below are at the undoped lattice, and the gap's further change is the undoped host's under this strain, in r²SCAN.", "known_error": "Against measured lattices, for 17 dopants in Si, Ge, diamond, GaAs, GaSb and two oxides, the median error in the strain over the dopants' density was 0.25 Å³, or 9%, with every sign right, which passed our check. In those oxides, Nb's in SrTiO₃ was 1% too large, and Sn's in In₂O₃ 37% too small. It has no layered host.", "mean_linear_strain_percent": -0.183, "linear_strain_over_the_dopants'_density_ang3": -2.49, "gap's_further_change_eV": -0.008}, "bands": {"method": "Each method is a self-consistent run in VASP 6.6.1 (our patched build) on the structure above, with a Gaussian smearing of 0.08 eV and no spin–orbit coupling. Our own script unfolds its orbitals by projecting them on the host's Bloch states. A doped cell's band edge is where most of the weight of the host's edge state has gone, so the dopant's own states may lie in the gap beyond it. Where the dopant splits degenerate states, an edge or valley is the mean of those that fold onto one k-point of the cell. Changes are from the same cell with no dopant, and an edge's own shift is against the mean potential at the cores of the host's atoms beyond the dopant's neighbours. A share on an atom is that of the weight within all the atoms' spheres. Carriers count as free where over half of their orbital (or 35%, if that gives a whole number of them) lies on the host's few states nearest the edge, or nearly all on its nearest dozen, and the edge itself holds some. Two filled orbitals that share one such state evenly count as one. The plane waves reach 330 eV, with the PAW files Ge_GW, P_GW and Si_GW. The undoped host's Fermi surface for that many carriers comes from fine k-meshes of its primitive cell, in the same method, at 0 K, and gives the rigid bands' values. The unfolded band's shift and slope at 4 pairs of k-points then give the values with the dopant, and those with the same carriers in a uniform background in its place. Those points lie away from the array's Bragg planes, on HSE06's surface for the nearest of 0.5, 1, 2 or 3 carriers in the cell. An ordered array also slows an orbital just by mixing in the host's states that it folds nearby, as a random alloy wouldn't. So the slope is divided by that which the same mixture of up to 14 of the nearest would have in the rigid bands. The Fermi level and the edges keep the array's repulsion between those states, except among nearly level ones, whose mean is taken. The optical mass is ne²/ε₀ωp², with ωp unscreened, so a measured plasma edge lies lower by about √ε∞. It has no enhancement by phonons. None of these functionals has the carriers' dynamical screening, which narrows a real doped crystal's gap, and only the hybrid has part of their exchange. The array folds host states near the conduction edge onto each other, and the dopant's self-consistent potential mixes them. The scattering potential is the root-mean-square matrix element between those that first become nearly level, about 0.04 eV from the edge and 0.57 Å⁻¹ apart, times the cell's volume. Where a second band is nearly level at the same wavevector, the mean includes the element with it too, which may be zero by symmetry. In the Born approximation the rate of scattering between them goes as its square. It isn't a mobility, and says nothing of scattering between other states. It's left out where the dopant mixes them strongly with further levels.", "known_error": "The masses missed our check against measured plasma energies: for 10 pairs of host and dopant, HSE06's median error was 32%, and the meta-GGAs' 19 to 34%. In HSE06, Mo in In₂O₃ got no mass, and counts as a miss. P in Ge was within 1%, Sn in In₂O₃ about 10% too light, C in GaAs 45% too heavy, and Nb in SrTiO₃ 65% too light. Two labs' masses for Al in ZnO themselves differ by a factor of 1.8. The rise of the absorption edge, or of the Fermi level over the valence edge, missed our check: for 10 donors in oxides and GaN, HSE06's was always above the measured one, by a median of 0.24 eV, or 82%, and the meta-GGAs' by 0.23 to 0.29 eV. It had the right order in 39 of the 41 pairs of one lab's samples that differ by over 0.05 eV. The gap's narrowing by carriers missed our check: for Si in β-Ga₂O₃ and Zn in GaAs, HSE06 gave only about 12% of that inferred from measurements, and the meta-GGAs about 5%. In our tests on F in ZnO and Al in Si, a cutoff of 620 eV with finer grids moved the meta-GGAs' change of gap, Fermi level and mass by at most 1%. For Al in 54 atoms of Si, a finer k-mesh moved HSE06's by 3%, 1% and under 1%. The array's shape matters. For 147 dopants in two shapes of cell, scaled to one concentration, r²SCAN's change of gap differed by a median of 0.012 eV (28% of it), and for one in ten by over 0.04 eV, or more than its own size. Between two shapes of cell, for 120 donors and acceptors in r²SCAN, the dopant's effect on the Fermi level differed by a median of 0.006 eV (2% of its depth), and for one in ten by over 0.04 eV (9%). Its effect on the mass differed by under 4% of the mass for nine in ten.", "HSE06, a screened hybrid": {"k_mesh": "2×2×2, shifted off Γ", "spin": "It was run without spin.", "outcome": "Each dopant gives 1 free electron to the host's conduction band, or 7.3×10²⁰ cm⁻³.", "undoped_gap_eV": 1.091, "gap_change_eV": -0.018, "conduction_edge": {"shift_eV": -0.076, "weight_kept_percent": 97, "on_the_dopant_percent": 3.8}, "valence_edge": {"shift_eV": -0.058, "weight_kept_percent": 98, "on_the_dopant_percent": 1.2}, "next_valleys": [{"band": "conduction", "at": "L", "from_the_edge_when_undoped_eV": 0.427, "change_eV": 0.011}], "free_electrons": {"with_the_dopant": {"fermi_level_above_the_conduction_edge_eV": 0.231, "fermi_level_above_the_valence_edge_eV": 1.304, "optical_mass_in_electron_masses": 0.369, "unscreened_plasma_energy_eV": 1.65}, "undoped_in_a_uniform_background": {"gap_change_eV": -0.026, "fermi_level_above_the_conduction_edge_eV": 0.244, "optical_mass_in_electron_masses": 0.356, "unscreened_plasma_energy_eV": 1.69}, "undoped_with_rigid_bands": {"fermi_level_above_the_conduction_edge_eV": 0.242, "optical_mass_in_electron_masses": 0.358, "unscreened_plasma_energy_eV": 1.68, "states_at_the_fermi_level_per_eV_cm3": 4.8e+21}}, "band_at_the_fermi_surface": {"slope_over_the_undoped_band's": 0.97, "at_each_pair_of_k_points": [0.94, 0.94, 1.01, 0.98], "with_only_the_seven_nearest_put_down_to_the_array": 0.97, "with_the_array's_own_slowing": 0.93, "weight_kept_percent": 89, "on_the_dopant_percent": 5.2, "mostly_in_its_shell": "s", "on_the_replaced_atom_when_undoped_percent": 1.7}, "scattering_potential_for_electrons_eV_ang3": 9.0}, "r²SCAN, a meta-GGA": {"k_mesh": "6×6×6, shifted off Γ", "spin": "It was run without spin.", "outcome": "Each dopant gives 1 free electron to the host's conduction band, or 7.3×10²⁰ cm⁻³.", "undoped_gap_eV": 0.774, "gap_change_eV": -0.011, "conduction_edge": {"shift_eV": -0.071, "weight_kept_percent": 96, "on_the_dopant_percent": 4.0}, "valence_edge": {"shift_eV": -0.06, "weight_kept_percent": 98, "on_the_dopant_percent": 1.1}, "next_valleys": [{"band": "conduction", "at": "L", "from_the_edge_when_undoped_eV": 0.421, "change_eV": 0.007}], "free_electrons": {"with_the_dopant": {"fermi_level_above_the_conduction_edge_eV": 0.22, "fermi_level_above_the_valence_edge_eV": 0.983, "optical_mass_in_electron_masses": 0.385, "unscreened_plasma_energy_eV": 1.62}, "undoped_in_a_uniform_background": {"gap_change_eV": -0.008, "fermi_level_above_the_conduction_edge_eV": 0.234, "optical_mass_in_electron_masses": 0.367, "unscreened_plasma_energy_eV": 1.66}, "undoped_with_rigid_bands": {"fermi_level_above_the_conduction_edge_eV": 0.234, "optical_mass_in_electron_masses": 0.368, "unscreened_plasma_energy_eV": 1.66, "states_at_the_fermi_level_per_eV_cm3": 4.9e+21}, "rigid_bands'_change_with_spin_orbit_coupling": {"fermi_level's_depth_eV": 0.0, "optical_mass_percent": 0}}, "band_at_the_fermi_surface": {"slope_over_the_undoped_band's": 0.95, "at_each_pair_of_k_points": [0.91, 0.91, 1.0, 0.97], "with_only_the_seven_nearest_put_down_to_the_array": 0.95, "with_the_array's_own_slowing": 0.92, "weight_kept_percent": 88, "on_the_dopant_percent": 5.5, "mostly_in_its_shell": "s", "on_the_replaced_atom_when_undoped_percent": 1.6}, "scattering_potential_for_electrons_eV_ang3": 6.0}, "TASK, a meta-GGA made for band gaps": {"k_mesh": "6×6×6, shifted off Γ", "spin": "It was run without spin.", "outcome": "Each dopant gives 1 free electron to the host's conduction band, or 7.3×10²⁰ cm⁻³.", "undoped_gap_eV": 1.105, "gap_change_eV": -0.029, "conduction_edge": {"shift_eV": -0.093, "weight_kept_percent": 96, "on_the_dopant_percent": 4.2}, "valence_edge": {"shift_eV": -0.065, "weight_kept_percent": 98, "on_the_dopant_percent": 1.2}, "next_valleys": [{"band": "conduction", "at": "L", "from_the_edge_when_undoped_eV": 0.541, "change_eV": 0.01}], "free_electrons": {"with_the_dopant": {"fermi_level_above_the_conduction_edge_eV": 0.224, "fermi_level_above_the_valence_edge_eV": 1.3, "optical_mass_in_electron_masses": 0.369, "unscreened_plasma_energy_eV": 1.65}, "undoped_in_a_uniform_background": {"gap_change_eV": -0.025, "fermi_level_above_the_conduction_edge_eV": 0.239, "optical_mass_in_electron_masses": 0.349, "unscreened_plasma_energy_eV": 1.7}, "undoped_with_rigid_bands": {"fermi_level_above_the_conduction_edge_eV": 0.237, "optical_mass_in_electron_masses": 0.351, "unscreened_plasma_energy_eV": 1.7, "states_at_the_fermi_level_per_eV_cm3": 4.6e+21}}, "band_at_the_fermi_surface": {"slope_over_the_undoped_band's": 0.95, "at_each_pair_of_k_points": [0.9, 0.9, 1.01, 0.96], "with_only_the_seven_nearest_put_down_to_the_array": 0.95, "with_the_array's_own_slowing": 0.93, "weight_kept_percent": 88, "on_the_dopant_percent": 5.6, "mostly_in_its_shell": "s", "on_the_replaced_atom_when_undoped_percent": 1.6}, "scattering_potential_for_electrons_eV_ang3": 9.0}, "LAK, a meta-GGA made for gaps and bonding": {"k_mesh": "6×6×6, shifted off Γ", "spin": "It was run without spin.", "outcome": "Each dopant gives 1 free electron to the host's conduction band, or 7.3×10²⁰ cm⁻³.", "undoped_gap_eV": 1.112, "gap_change_eV": -0.014, "conduction_edge": {"shift_eV": -0.075, "weight_kept_percent": 96, "on_the_dopant_percent": 4.5}, "valence_edge": {"shift_eV": -0.062, "weight_kept_percent": 98, "on_the_dopant_percent": 1.1}, "next_valleys": [{"band": "conduction", "at": "L", "from_the_edge_when_undoped_eV": 0.451, "change_eV": 0.009}], "free_electrons": {"with_the_dopant": {"fermi_level_above_the_conduction_edge_eV": 0.21, "fermi_level_above_the_valence_edge_eV": 1.307, "optical_mass_in_electron_masses": 0.396, "unscreened_plasma_energy_eV": 1.6}, "undoped_in_a_uniform_background": {"gap_change_eV": -0.003, "fermi_level_above_the_conduction_edge_eV": 0.226, "optical_mass_in_electron_masses": 0.374, "unscreened_plasma_energy_eV": 1.64}, "undoped_with_rigid_bands": {"fermi_level_above_the_conduction_edge_eV": 0.226, "optical_mass_in_electron_masses": 0.374, "unscreened_plasma_energy_eV": 1.64, "states_at_the_fermi_level_per_eV_cm3": 5.1e+21}}, "band_at_the_fermi_surface": {"slope_over_the_undoped_band's": 0.94, "at_each_pair_of_k_points": [0.89, 0.89, 1.0, 0.96], "with_only_the_seven_nearest_put_down_to_the_array": 0.94, "with_the_array's_own_slowing": 0.91, "weight_kept_percent": 85, "on_the_dopant_percent": 6.2, "mostly_in_its_shell": "s", "on_the_replaced_atom_when_undoped_percent": 1.7}, "scattering_potential_for_electrons_eV_ang3": 4.0}, "agreement": "The methods agree on the number of free carriers. At the undoped lattice the gap narrows in HSE06, r²SCAN, TASK and LAK. Against the rigid bands', the optical mass changes by no more than 8% in HSE06, r²SCAN, TASK and LAK."}, "run_times": ["PBEsol relaxation of a doped cell in VASP, 6 runs (64 atoms): 213 to 397 s each on 8 vCPUs (AMD EPYC, Intel Xeon).", "r²SCAN relaxation of a doped cell in VASP (64 atoms): 662 s on 16 vCPUs (AMD EPYC).", "r²SCAN relaxation of a doped cell in VASP (64 atoms): 1,014 s on 32 vCPUs (AMD EPYC).", "r²SCAN bands of the doped cell in VASP (64 atoms): 439 s on 16 vCPUs (Intel Xeon).", "r²SCAN stress of the doped cell in VASP (64 atoms): 613 s on 16 vCPUs (AMD EPYC).", "r²SCAN stress of the undoped cell in VASP (64 atoms): 574 s on 16 vCPUs (AMD EPYC).", "r²SCAN bands of the undoped cell in VASP (64 atoms): 574 s on 16 vCPUs (AMD EPYC).", "r²SCAN bands of the undoped cell with carriers in a uniform background in VASP (64 atoms): 562 s on 16 vCPUs (AMD EPYC).", "TASK bands of the doped cell in VASP (64 atoms): 606 s on 16 vCPUs (AMD EPYC).", "TASK bands of the undoped cell in VASP (64 atoms): 514 s on 16 vCPUs (AMD EPYC).", "TASK bands of the undoped cell with carriers in a uniform background in VASP (64 atoms): 379 s on 16 vCPUs (AMD EPYC).", "LAK bands of the doped cell in VASP (64 atoms): 399 s on 16 vCPUs (AMD EPYC).", "LAK bands of the undoped cell in VASP (64 atoms): 354 s on 16 vCPUs (AMD EPYC).", "LAK bands of the undoped cell with carriers in a uniform background in VASP (64 atoms): 543 s on 16 vCPUs (Intel Xeon).", "HSE06 bands of the doped cell in VASP (64 atoms): 1,470 s on 32 vCPUs (AMD EPYC).", "HSE06 bands of the undoped cell in VASP (64 atoms): 912 s on 32 vCPUs (AMD EPYC).", "HSE06 bands of the undoped cell with carriers in a uniform background in VASP (64 atoms): 1,392 s on 32 vCPUs (AMD EPYC)."]}